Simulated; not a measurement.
{"formula": "CaThRh4", "space_group": "F-43m", "property": "electric field gradients and quadrupole couplings", "method": {"name": "r²SCAN", "program": "dft", "known_error": "In our tests on 74 crystals, 83 quadrupole couplings of various elements lay typically 10% from the measured ones, and within 25% four times in five, though small ones can be far off."}, "notes": ["The gradients are for atoms at rest. Vzz is the tensor's principal value of largest size.", "Spin–orbit coupling is left out, which can move the gradients at and beside Th. In our tests it moved some heavy elements' by next to nothing, and Bi's in Bi₂Se₃ by over half."], "values": {"sites": {"Ca": {"Vzz_1e21_V_per_m2": 0.0}, "Th": {"Vzz_1e21_V_per_m2": 0.0}, "Rh": {"Vzz_1e21_V_per_m2": -6.87, "asymmetry": 0.0, "Vzz_axis": "along ⟨111⟩"}}}, "structure": {"cell": {"a": 7.558}, "sites": [["Ca", "4a", 0, 0, 0], ["Th", "4c", 0.25, 0.25, 0.25], ["Rh", "16e", 0.6254, 0.6254, 0.6254]], "relaxed_in": "r²SCAN", "starting_structure": "a calculated one from the Open Quantum Materials Database"}, "ground_state": {"method": "r²SCAN", "program": "dft", "energy_above_hull_meV_per_atom": 0, "magnetic_order": "none"}, "notes_on_the_results": {"notes": ["Among the atoms of Rh, Vzz lies along 4 different directions.", "By Löwdin's projections, Rh's d orbitals hold 8.30 electrons, and dxy + dx²−y² − (dxz + dyz)/2 − dz² is +0.19, with z along the axis of Vzz. These counts move charge from anions to cations, so they compare only between sites with like neighbours, and to about 0.03 electron. A positive imbalance makes Vzz more positive, but uneven p orbitals, which aren't counted, often outweigh it."]}, "run_times": {"this_property": ["r²SCAN single point with electric field gradients, 2 runs (6 atoms): 21 s (12×12×12 k-mesh) and 25 s (15×15×15 k-mesh) on 4 vCPUs (Intel Xeon).", "r²SCAN single point (6 atoms, 9×9×9 k-mesh): 15 s on 4 vCPUs (Intel Xeon).", "Together these used 4.1 vCPU-minutes."]}}